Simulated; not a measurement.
{"formula": "ScHf3Sn2C2", "space_group": "P3m1", "property": "Bader charges", "method": {"name": "r²SCAN, with Bader's analysis of the density", "program": "our DFT code", "known_error": "In our tests on over 100 crystals, our DFT code's and VASP's mean charges of an element differed by 0.01 e in the median, and by about 0.3 e at most, in perchlorates, where our DFT code's match a calculation with all the electrons."}, "notes": ["A Bader charge is not an oxidation state: in a salt it's usually smaller, and in an alloy it also counts how the atoms share the space.", "Our own script averages the atoms' charges, and gives any maximum of the density on a bond between two like atoms of a non-metal or metalloid to those atoms.", "Electrons between the atoms, as in an electride, count as an atom's unless the density has a maximum there.", "The values leave out spin–orbit coupling."], "values": {"mean_charges_e": {"Sc": 1.58, "Hf": 1.66, "Sn": -1.0, "C": -2.28}, "mean_basin_volumes_Å3": {"Sc": 10.8, "Hf": 13.8, "Sn": 28.8, "C": 15.1}}, "structure": {"cell": {"a": 3.343, "c": 14.49}, "sites": [["Sc", "1a", 0, 0, 0], ["Hf", "1a", 0, 0, 0.3346], ["Hf", "1b", "1/3", "2/3", 0.5022], ["Hf", "1b", "1/3", "2/3", 0.8324], ["Sn", "1a", 0, 0, 0.6676], ["Sn", "1b", "1/3", "2/3", 0.1687], ["C", "1c", "2/3", "1/3", 0.4183], ["C", "1c", "2/3", "1/3", 0.9133]], "relaxed_in": "r²SCAN", "starting_structure": "a calculated one from the Open Quantum Materials Database"}, "ground_state": {"method": "r²SCAN", "program": "our DFT code", "energy_above_hull_meV_per_atom": 46, "magnetic_order": "none"}, "run_times": {"this_property": ["Our DFT code, r²SCAN single point with Bader charges (8 atoms, 900 k-points): 40 s on 4 vCPUs (AMD EPYC)."]}}